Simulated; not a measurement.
{"formula": "BaAu2Zn4", "space_group": "Pnma", "property": "electric field gradients and quadrupole couplings", "method": {"name": "r²SCAN", "program": "dft", "known_error": "These runs use's own PAW data, which differ from the ground state's."}, "notes": ["The gradients are for atoms at rest. Vzz is the tensor's principal value of largest size. A coupling is the size of eQVzz/h, for the isotope's tabulated quadrupole moment Q (Stone, IAEA, INDC(NDS)-0833, 2021). A site's number counts its element's sites in the structure's order.", "Spin–orbit coupling is left out, which can move the gradients at and beside Au. In our tests it moved some heavy elements' by next to nothing, and Bi's in Bi₂Se₃ by over half."], "caution": "Some of these results are doubtful; see the notes after them.", "structure": {"cell": {"a": 17.29, "b": 4.4, "c": 7.569}, "sites": [["Ba", "4c", 0.1108, 0.25, 0.0097], ["Au", "4c", 0.2385, 0.25, 0.5244], ["Au", "4c", 0.4622, 0.25, 0.8161], ["Zn", "4c", 0.0912, 0.25, 0.4848], ["Zn", "4c", 0.2991, 0.25, 0.2041], ["Zn", "4c", 0.3073, 0.25, 0.8408], ["Zn", "4c", 0.4495, 0.25, 0.1824]], "relaxed_in": "r²SCAN", "starting_structure": "a calculated one from the Alexandria database"}, "values": {"sites": {"Ba": {"Vzz_1e21_V_per_m2": null}, "Au1": {"Vzz_1e21_V_per_m2": 11.2, "asymmetry": 0.17, "Vzz_axis": "at 16° to its shortest bond (to Zn)", "isotope": "197Au", "quadrupole_coupling_size_MHz": 148, "highest_NQR_line_MHz": 74.5}, "Au2": {"Vzz_1e21_V_per_m2": 13.2, "asymmetry": 0.07, "Vzz_axis": "along c (towards a neighbouring Zn)", "isotope": "197Au", "quadrupole_coupling_size_MHz": 174, "highest_NQR_line_MHz": 87.1}, "Zn1": {"Vzz_1e21_V_per_m2": 2.49, "asymmetry": 0.68, "isotope": "67Zn", "quadrupole_coupling_size_MHz": 7.35, "highest_NQR_line_MHz": 2.05}, "Zn2": {"Vzz_1e21_V_per_m2": -2.74, "asymmetry": 0.53, "isotope": "67Zn", "quadrupole_coupling_size_MHz": 8.07, "highest_NQR_line_MHz": 2.31}, "Zn3": {"Vzz_1e21_V_per_m2": -1.7, "asymmetry": 0.29, "isotope": "67Zn", "quadrupole_coupling_size_MHz": 5.02, "highest_NQR_line_MHz": 1.48}, "Zn4": {"Vzz_1e21_V_per_m2": 4.02, "asymmetry": 0.23, "isotope": "67Zn", "quadrupole_coupling_size_MHz": 11.9, "highest_NQR_line_MHz": 3.52}}}, "ground_state": {"method": "r²SCAN", "program": "dft", "energy_above_hull_meV_per_atom": 45, "magnetic_order": "none"}, "notes_on_the_results": {"notes": ["In 10²¹ V/m², Vzz comes out as −1.14 (asymmetry 0.19) at Ba. That isn't given as a value, since it changes much with the k-points.", "At Au1, a coarser mesh of k-points changes the gradient by 5%.", "By Löwdin's projections in the DFT code, Au1's d orbitals hold 9.75 electrons, and dxy + dx²−y² − (dxz + dyz)/2 − dz² is 0.00, with z along the axis of Vzz; Au2's d orbitals hold 9.75 electrons, and dxy + dx²−y² − (dxz + dyz)/2 − dz² is −0.02, with z along the axis of Vzz. These counts move charge from anions to cations, so they compare only between sites with like neighbours, and to about 0.03 electron. A positive imbalance makes Vzz more positive, but uneven p orbitals, which aren't counted, often outweigh it.", "The gradient at Au1 and Au2 is less sure than the known error says. Those of linear gold(I) were 11 to 38% too small, and those of square-planar gold(III) up to 1.9 mm/s off, most of all where the measured one is near zero.", "At Zn1, Zn2, Zn3 and Zn4, a coarser mesh of k-points may change the gradient by up to a quarter, or by 0.04 × 10²¹ V/m² where it is small."]}, "run_times": {"this_property": ["r²SCAN single point with electric field gradients (28 atoms, 180 k-points): 2.6 min on 4 vCPUs (Intel Xeon).", "r²SCAN single point with electric field gradients on a coarser k-mesh as a check (28 atoms, 100 k-points): 2.0 min on 4 vCPUs (Intel Xeon).", "r²SCAN single point (28 atoms, 160 k-points): 82 s on 16 vCPUs (Intel Xeon).", "Together these used 40 vCPU-minutes."]}}